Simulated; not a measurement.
{"formula": "Hg2CrPaO6", "space_group": "R-3", "property": "refractive index and optical absorption", "method": {"name": "r²SCAN+U by independent particles, moved to HSE06's gap, without excitons, local fields, phonons or spin–orbit coupling", "program": "dft", "known_error": "We have no test on magnets, and in our tests on 54 other crystals with direct gaps over 1.2 eV, it missed the refractive index measured below the gap by 3% on average."}, "notes": ["The onsets share the error of HSE06's gap. In our tests on 44 magnetic insulators of 3d metals, HSE06 missed the measured gap, mostly an edge of absorption, by 0.7 eV on average, and was usually too wide.", "The remaining notes are on the crystal's structure and ground state.", "Few compounds of Pa have been made, so a missing competing phase is likelier than usual.", "In our tests on oxides, the gap in r²SCAN with a U missed measured ones by 0.5 eV on average, and was about as often too wide as too narrow.", "r²SCAN+U can choose the wrong magnetic order, or give one to a crystal that really has none."], "caution": "Some of these results are doubtful; see the notes after them.", "values": {"refractive_index_at_long_wavelengths": 2.32, "electronic_permittivity": 5.37, "refractive_index_at_589_nm": 2.41, "refractive_index_at_589_nm_by_polarisation": {"across c": 2.46, "along c": 2.31}, "birefringence_at_long_wavelengths": 0.121, "birefringence_at_589_nm": 0.146, "abbe_number": null, "onset_of_direct_absorption_at_1_per_μm_eV": 3.12, "onset_above_band_gap_eV": 0.88, "onset_of_direct_absorption_at_10_per_μm_eV": 4.16, "direct_absorption_at_589_nm_per_μm": 0, "efficiency_of_an_ideal_solar_cell_0.5_μm_thick_by_direct_absorption_percent": 4.0}, "structure": {"cell": {"a": 5.587, "c": 14.476}, "sites": [["Hg", "6c", 0, 0, 0.2557], ["Cr", "3a", 0, 0, 0], ["Pa", "3b", 0, 0, 0.5], ["O", "18f", 0.0157, 0.4054, 0.7457]], "relaxed_in": "r²SCAN+U (U = 1 eV on Cr)", "starting_structure": "a calculated one from the Alexandria database"}, "ground_state": {"method": "r²SCAN+U", "program": "dft", "energy_above_hull_meV_per_atom": 75, "magnetic_order": "antiferromagnetic"}, "notes_on_the_results": {"notes": ["Every transition is moved up by 1.15 eV, which makes the least direct gap 2.60 eV, as in HSE06. The band gap in HSE06 is 2.25 eV, and without phonons nothing is absorbed between the two.", "The transition across r²SCAN+U's least direct gap is forbidden or nearly so: its Kane energy 2|p|²/m is under 0.01 eV. The first transition at that point whose mean Kane energy is 1 eV or more lies 1.45 eV higher.", "Direct absorption that is under 1 per μm, but can still matter in a thick piece, begins at the least direct gap of 2.60 eV.", "Some polarisation reaches 1 per μm at 2.88 eV, and at 3.41 eV all of them do, a spread of 0.53 eV. By axis, it is first reached at 2.99 eV across c and 3.40 eV along c.", "Up to 10 eV, the mean ε₂, smoothed by 0.1 eV, has peaks of 6.3 at 5.7 eV and 5.2 at 7.4 eV.", "The mean index rises by 0.0826 from 656 to 486 nm, for an Abbe number of 17.1, which doesn't count, since the crystal absorbs at or near those wavelengths.", "Sunlight (AM1.5G) offers 9.8 mA/cm² above the band gap of 2.25 eV, of which a film 500 nm thick on a mirror, with no reflection at its front, absorbs 2.3 by direct transitions. With only the radiative loss of a perfect absorber with that gap, a film's efficiency would be 4.0%. With so indirect a gap a real film also absorbs with a phonon's help, as silicon does, and could be far more efficient.", "In a magnet one shift for all transitions is crude, and those within an ion's own shell, which colour many such crystals, are missing. If p, d or f levels of Hg and Pa form a band edge, spin–orbit coupling mixes them, which can brighten a weak or forbidden transition, though not one that parity forbids, and can shrink the spread between polarisations. r²SCAN+U misplaces the f levels of Pa, so the transitions from or to them are unreliable.", "The order of its spins splits polarisations that the given structure makes alike, so the spread of the onsets is unsure, and the birefringence may owe something to that order."]}, "run_times": {"this_property": ["HSE06 single point with band energies (20 atoms, 24 k-points, bands at 4 k-points, spin-polarised): 3.8 min on 16 vCPUs (Intel Xeon).", "r²SCAN+U single point with independent-particle optics, 2 runs (20 atoms, 162 k-points, spin-polarised): 75 s (1 k-point for the optics, 60 empty bands) and 37 min (92 empty bands, k·p interpolation between the k-points) on 16 vCPUs (Intel Xeon).", "Together these used 11 vCPU-hours."]}}